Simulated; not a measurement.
{"step": "TiCpCl* → Ti(Cp)* + Cl*", "abbreviations": {"Cp": "cyclopentadienyl, C5H5"}, "face": "TiN(100)", "about": "Part of a network of reactions for the thermal atomic layer deposition of TiN on itself. The slab was cut from the crystal at rev-vdW-DF2's lattice (a = 4.230 Å), and is 6.4 Å thick, with its lowest 50% of atoms held and N and Ti outermost. In rev-vdW-DF2 it had the lowest surface energy of 6 endings with the film's own formula, of 6 low-index faces that aren't polar, each in its smallest cell. In rev-vdW-DF2's tests of this slab with Cl, CO and an adatom, a finer k-mesh than the energies' moved an energy of adsorption by up to 0.03 eV (1.4%), a wider cell (where the site was the same) by 0.010 eV (0.5%), and more held layers by 0.12 eV (6.2%), where the percentages are of those energies' mean size. Its low work function can bring the program's warning of density in the vacuum, but 7.5 Å more vacuum moved the energies of NH₃, NH₂ and Br by under 0.001 eV (0.1% of their binding). Vibrations are taken on a rigid slab, so by the reduced mass the stretch of a bond to one of its N, other than H's, can be a quarter or more too low.", "method": "Plane-wave PAW DFT in our DFT code. rev-vdW-DF2 made the structures and vibrations, from starts that learned potentials proposed, and r²SCAN+rVV10, optB88-vdW and RPBE are single points on those structures. optB88-vdW is close kin to rev-vdW-DF2, so their agreement shows little, and RPBE has no dispersion, so it binds large fragments too weakly. A star marks what is adsorbed. Each fragment is alone in its cell on a clean face, where a film that grows is crowded and rough. Energies are electronic, with no zero-point energy unless they say so. The slab is Ti48N48, with its lowest 48 atoms held, in a cell of 1.07 nm² by 25 Å, with a dipole correction. Its k-mesh is 2×2 shifted for structures and 3×3 for energies, which are extrapolated from a Gaussian smearing of 0.2 eV. Each energy had a search for lower electronic states. rev-vdW-DF2's also tested for a magnet, and the other methods have spin only where it found one. Wavenumbers are with the slab held still, so by the reduced mass the stretch of a bond to one of its atoms is too low, by up to about half where that atom is much the lighter. Reactants and products are each at their lowest found, and apart, from runs that aren't among those timed here. Atoms count as bonded within 1.22 times the sum of their covalent radii plus 0.1 Å, and hollows of different stacking aren't told apart.", "search": "The learned potential PET-MAD began 18 scans and 40 guesses with the bonds half made, and refined the lowest, which it also tried at 24 other places. Another learned potential climbed from 32 copies of the lowest tops. DFT tried 4 of the lowest paths, and a lower one may exist. Moves between sites and conformers are taken to be faster than the step. One calculator jumped between all these structures, which is the likely cause of any warning on its trajectory's energy.", "known_errors": ["Against 15 barriers of small molecules on Ru, Rh, Ir and NiAl, derived from measurements (three are those of functionals that match molecular beams, one of them RPBE), the mean absolute error was 0.41 eV (46% of the mean size) in rev-vdW-DF2, 0.50 (55%) in r²SCAN+rVV10, 0.35 (39%) in optB88-vdW and 0.16 (18%) in RPBE. On average rev-vdW-DF2 put the 7 from the gas 0.56 eV (77%) too low, the 5 splittings on the surface 0.29 eV (31%) too low and the 3 recombinations 0.28 eV (22%) too high. In rev-vdW-DF2, 29 differences between them of over 0.2 eV (0.87 on average) were 58% off, and 86% had the right sign. So rev-vdW-DF2 missed our pass mark (0.2 eV and 25%, with differences under 50% off and 85% right in sign). RPBE met it. Trends between faces are barely tested. No measured case had a halogen, a precursor or a large ligand, or was on Mo or a silicide.", "In all 26 whole reactions that were checked against tabulated enthalpies (of metal halides, carbonyls and RuO₄), all four methods put the way from the gaseous precursor to the film too far uphill, by a mean 1.6 to 1.9 eV a molecule (47% to 57% of the mean size). Their spread doesn't show this error, and how it's shared among the steps is unknown.", "A random 162 steps were searched again on PET-MAD alone, about three times as hard and from another seed. In rev-vdW-DF2 its top was over 0.1 eV lower (about 14% of a typical barrier) in 24, and that much higher in 11. Only 10 of the lower ones were converged saddles that lead to the products, and those were at most 0.5 eV lower.", "As a test of the program alone, VASP made r²SCAN+rVV10 single points on the same structures for 1099 steps of smaller fragments without spin. Its barriers differed from our DFT code's by a mean 0.004 eV (0.6% of their mean size), and by at most 0.03."], "outcome": "The top is a saddle that was converged on DFT's forces, with a negative curvature along its mode. DFT relaxations from its two sides gave the structures before and after it. Those could stop at 0.05 eV/Å, so either may be a shelf and no true minimum.", "top_above_the_reactants_eV": {"rev-vdW-DF2": 1.49, "r²SCAN+rVV10": 1.41, "optB88-vdW": 1.45, "RPBE": 1.13, "range": "0.36 eV, 26% of their mean size (0.08 eV without RPBE)"}, "reaction_energy_eV": {"rev-vdW-DF2": 1.29, "r²SCAN+rVV10": 1.13, "optB88-vdW": 1.24, "RPBE": 0.75, "range": "0.54 eV, 49% of their mean size (0.16 eV without RPBE)", "signs": "agree"}, "rates": {"about": "By transition-state theory, at kT/h over the highest in free energy of the top and the two sides, with no tunnelling, diffusion or count of equivalent paths. Where two fragments meet, a constant is per site, and is to be multiplied by both coverages. The adsorbate's atoms vibrate harmonically on a rigid slab, with imaginary modes and those under 50 cm⁻¹ raised to that, which understates the entropy of what is loosely bound.", "°C": [200, 300, 400], "forward": {"rev-vdW-DF2_zero_point_change_to_the_top_eV": -0.01, "rev-vdW-DF2_prefactor_over_the_top_at_300_°C_per_s": "1.8e+13", "log10_rate_constant_per_s": {"rev-vdW-DF2": [-2.5, 0.2, 2.2], "r²SCAN+rVV10": [-1.6, 1.0, 2.8], "optB88-vdW": [-2.0, 0.7, 2.6], "RPBE": [1.3, 3.4, 4.9], "range": [3.8, 3.2, 2.7], "range_without_RPBE": [0.9, 0.8, 0.6]}}, "backward": {"rev-vdW-DF2_zero_point_change_to_the_top_eV": -0.01, "rev-vdW-DF2_prefactor_over_the_top_at_300_°C_per_s": "2.0e+12", "log10_rate_constant_per_s": {"rev-vdW-DF2": [10.2, 10.6, 10.9], "r²SCAN+rVV10": [9.4, 9.9, 10.3], "optB88-vdW": [10.2, 10.6, 10.8], "RPBE": [8.3, 9.0, 9.5], "range": [1.9, 1.6, 1.4], "range_without_RPBE": [0.8, 0.7, 0.6]}}}, "in_rev-vdW-DF2": {"apart": {"TiCpCl*": "Ti to 1 N and 4 Ti; C to 1 Ti; Cl to 1 Ti", "Ti(Cp)*": "Ti to 1 N and 4 Ti", "Cl*": "Cl to 1 Ti"}, "along_the_path": {"before": {"eV_against_the_top_on_the_structures_mesh": -1.49, "parting_Ti1–Cl12_Å": 2.33, "bonded": "Ti to 1 N and 4 Ti; C to 1 Ti; Cl to 1 Ti"}, "top": {"eV_against_the_top_on_the_structures_mesh": 0.0, "parting_Ti1–Cl12_Å": 4.22, "bonded": "Ti to 1 N and 2 Ti; Cl to 1 Ti"}, "after": {"eV_against_the_top_on_the_structures_mesh": -0.23, "parting_Ti1–Cl12_Å": 4.78, "bonded": "Ti to 1 N and 4 Ti; Cl to 1 Ti"}}, "at_the_top": {"bonds_to_the_slab_Å": {"Ti1–N(s)": [1.98], "Ti1–Ti(s)": [2.62, 2.68], "Cl12–Ti(s)": [2.38]}, "own_bonds_Å": {"Ti1–C2": 2.37, "Ti1–C4": 2.38, "C2–C4": 1.42, "Ti1–C6": 2.35, "C4–C6": 1.42, "Ti1–C8": 2.33, "C6–C8": 1.43, "Ti1–C10": 2.34, "C2–C10": 1.42, "C8–C10": 1.43}, "bader_charge_e": -0.03, "bader_charges_e": {"Ti1": 1.22, "C2": -0.15, "C4": -0.14, "C6": -0.17, "C8": -0.18, "C10": -0.17, "Cl12": -0.69}, "work_function_eV": {"clean": 3.17, "with_it": 4.01}, "d_band_centre_of_the_bonded_atoms_when_clean_eV": 0.79, "moment_of_the_cell_μB": 1.62, "largest_move_of_a_slab_atom_Å": 0.23, "wavenumbers_cm-1": "31i 43 48 58 77 103 141 168 241 291 331 395 593 596 759 769 777 823 827 858 876 995 997 1045 1046 1110 1240 1343 1346 1412 1414 3115 3128 3135 3142 3153", "structure_Å": "Ti1 0.00 0.00 1.82; C2 0.86 0.15 4.02; H3 1.76 0.71 4.23; C4 0.80 -1.23 3.69; H5 1.67 -1.88 3.57; C6 -0.56 -1.59 3.46; H7 -0.93 -2.58 3.22; C8 -1.35 -0.42 3.67; H9 -2.44 -0.37 3.60; C10 -0.48 0.65 4.01; H11 -0.78 1.67 4.24; Cl12 4.11 -0.72 2.45; Ti(s) 1.49 1.04 -0.14; Ti(s) -0.33 -1.70 -0.15; N(s) -0.67 0.52 0.03; Ti(s) 3.89 -0.72 0.07"}}, "run_times": ["a search for a fragment's poses with the learned potential PET-MAD (108 atoms): 771 s on 16 vCPUs (AMD EPYC).", "a search for a step's saddles with the learned potential PET-MAD (108 atoms): 2,561 s on 16 vCPUs (Intel Xeon).", "rev-vdW-DF2 search for a saddle and its ends in our DFT code, with the learned potential PET-MAD choosing the steps, 2 runs (108 atoms): 2,297 to 2,331 s each on 16 vCPUs (AMD EPYC, Intel Xeon).", "rev-vdW-DF2 relaxation of a slab in our DFT code (96 atoms): 72 s on 16 vCPUs (Intel Xeon).", "rev-vdW-DF2 single point on a slab in our DFT code, with a search for lower electronic states, 2 runs (96 atoms): 53 to 339 s each on 16 vCPUs (AMD EPYC, Intel Xeon).", "r²SCAN+rVV10 single point on a slab in our DFT code, with a search for lower electronic states (96 atoms): 141 s on 16 vCPUs (AMD EPYC).", "optB88-vdW single point on a slab in our DFT code, with a search for lower electronic states (96 atoms): 53 s on 16 vCPUs (AMD EPYC).", "RPBE single point on a slab in our DFT code, with a search for lower electronic states (96 atoms): 125 s on 16 vCPUs (Intel Xeon).", "searches for saddles and their ends with a learned potential, and not DFT (108 atoms): 23 s on one shared H100.", "rev-vdW-DF2 single point on a slab in our DFT code, with a search for lower electronic states (108 atoms): 329 s on 32 vCPUs (Intel Xeon).", "r²SCAN+rVV10 single point on a slab in our DFT code, with a search for lower electronic states (108 atoms): 681 s on 32 vCPUs (AMD EPYC).", "optB88-vdW single point on a slab in our DFT code, with a search for lower electronic states (108 atoms): 412 s on 32 vCPUs (Intel Xeon).", "RPBE single point on a slab in our DFT code, with a search for lower electronic states (108 atoms): 123 s on 32 vCPUs (AMD EPYC).", "rev-vdW-DF2 force constants of an adsorbate by finite differences in our DFT code, 2 runs (108 atoms): 1,001 to 1,761 s each on 16 vCPUs (AMD EPYC, Intel Xeon)."]}